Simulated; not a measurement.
{"formula": "Na5NiO2S", "space_group": "P4/mmm", "property": "shifts of the vibrations at Γ with pressure", "method": {"name": "harmonic modes at Γ, from force constants by displacements in r²SCAN, in cells with 2% less and more volume, with the shape and atoms relaxed, in the same magnetic order", "program": "The DFT code, with our own scripts for the modes and their slopes", "known_error": "We haven't tested a magnet's slopes against measurement, but in 14 insulators without moments, half of 62 measured slopes, all under 10 cm⁻¹ per GPa, were met within 0.4."}, "notes": ["A Grüneisen parameter is −d ln ν/d ln V, and a slope is that times the frequency over the bulk modulus, both at zero pressure and 0 K.", "In our tests, two codes' Grüneisen parameters differed by up to 0.15 for lines above 170 cm⁻¹, and mostly by up to 0.4 for those from 90 to 150, and none under 90 was compared. For a line near 90 cm⁻¹ that pressure softens fast, they were −5.9 and −4.4.", "Polar modes are taken at their transverse frequencies.", "The magnetic order lowers the symmetry, and so splits some lines. Their means are given.", "The remaining notes are on the crystal's structure and ground state.", "r²SCAN can choose the wrong magnetic order, or give one to a crystal that really has none."], "caution": "The crystal's structure or ground state is in some doubt; see the notes after the results.", "structure": {"cell": {"a": 4.539, "c": 8.017}, "sites": [["Na", "1a", 0, 0, 0], ["Na", "4i", 0, 0.5, 0.2447], ["Ni", "1b", 0, 0, 0.5], ["O", "2g", 0, 0, 0.2808], ["S", "1c", 0.5, 0.5, 0]], "relaxed_in": "r²SCAN", "starting_structure": "a measured one from the Crystallography Open Database"}, "values": {"highest_mode_slope_cm-1_per_GPa": 11.0, "highest_mode_gruneisen_parameter": 0.63, "least_gruneisen_parameter_of_modes_from_50_cm-1": 0.12, "modes": [{"frequency_cm-1": 87, "symmetry": "Eg", "allowed_in": "Raman", "gruneisen_parameter": 1.3, "slope_cm-1_per_GPa": 2.8, "kinetic_energy_and_motion": "Na 87%"}, {"frequency_cm-1": 94, "symmetry": "Eu", "allowed_in": "infrared", "gruneisen_parameter": 2.2, "slope_cm-1_per_GPa": 5.2, "kinetic_energy_and_motion": "Na 83%, S 16%"}, {"frequency_cm-1": 114, "symmetry": "B2u", "allowed_in": "neither Raman nor infrared", "gruneisen_parameter": 0.9, "slope_cm-1_per_GPa": 2.5, "kinetic_energy_and_motion": "Na 100%"}, {"frequency_cm-1": 137, "symmetry": "B1g", "allowed_in": "Raman", "gruneisen_parameter": 0.7, "slope_cm-1_per_GPa": 2.3, "kinetic_energy_and_motion": "Na 100%"}, {"frequency_cm-1": 137, "symmetry": "Eu", "allowed_in": "infrared", "gruneisen_parameter": 0.5, "slope_cm-1_per_GPa": 1.5, "kinetic_energy_and_motion": "Ni 56%, Na 44%"}, {"frequency_cm-1": 143, "symmetry": "Eu", "allowed_in": "infrared", "gruneisen_parameter": 2.1, "slope_cm-1_per_GPa": 7.6, "kinetic_energy_and_motion": "S 66%, Na 26%"}, {"frequency_cm-1": 177, "symmetry": "A2u", "allowed_in": "infrared", "gruneisen_parameter": 0.56, "slope_cm-1_per_GPa": 2.5, "kinetic_energy_and_motion": "Na 50%, Ni 34%, O 15%"}, {"frequency_cm-1": 183, "symmetry": "A2u", "allowed_in": "infrared", "gruneisen_parameter": 1.64, "slope_cm-1_per_GPa": 7.4, "kinetic_energy_and_motion": "S 84%"}, {"frequency_cm-1": 190, "symmetry": "Eg", "allowed_in": "Raman", "gruneisen_parameter": 0.12, "slope_cm-1_per_GPa": 0.6, "kinetic_energy_and_motion": "Na 66%, O 34%"}, {"frequency_cm-1": 196, "symmetry": "A1g", "allowed_in": "Raman", "gruneisen_parameter": 0.79, "slope_cm-1_per_GPa": 3.8, "kinetic_energy_and_motion": "Na 99%"}, {"frequency_cm-1": 229, "symmetry": "Eu", "allowed_in": "infrared", "gruneisen_parameter": 0.29, "slope_cm-1_per_GPa": 1.7, "kinetic_energy_and_motion": "Na 62%, O 23%"}, {"frequency_cm-1": 303, "symmetry": "A2u", "allowed_in": "infrared", "gruneisen_parameter": 1.51, "slope_cm-1_per_GPa": 11.3, "kinetic_energy_and_motion": "Na 90%"}, {"frequency_cm-1": 358, "symmetry": "Eg", "allowed_in": "Raman", "gruneisen_parameter": 2.46, "slope_cm-1_per_GPa": 21.8, "kinetic_energy_and_motion": "O 53%, Na 47%"}, {"frequency_cm-1": 377, "symmetry": "Eu", "allowed_in": "infrared", "gruneisen_parameter": 2.19, "slope_cm-1_per_GPa": 20.4, "kinetic_energy_and_motion": "O 63%, Na 36%"}, {"frequency_cm-1": 693, "symmetry": "A1g", "allowed_in": "Raman", "gruneisen_parameter": 0.57, "slope_cm-1_per_GPa": 9.8, "kinetic_energy_and_motion": "O 99%; stretches Ni–O symmetrically"}, {"frequency_cm-1": 709, "symmetry": "A2u", "allowed_in": "infrared", "gruneisen_parameter": 0.63, "slope_cm-1_per_GPa": 11.0, "kinetic_energy_and_motion": "O 69%, Ni 30%; stretches Ni–O antisymmetrically"}], "bulk_modulus_GPa": 40, "percent_change_of_axes_for_1_percent_of_volume": {"a": 0.4, "c": 0.2}}, "ground_state": {"method": "r²SCAN", "program": "dft", "energy_above_hull_meV_per_atom": 19, "magnetic_order": "antiferromagnetic"}, "notes_on_the_results": {"notes": ["Its harmonic spectrum, by frozen waves, has a mode of 412i cm⁻¹ at X. Harmonic force constants are symmetric, but those from this crystal's frozen waves depart from that by up to 2 eV/Å², where under 0.01 is usual. So the waves' forces are unsound, perhaps because the electrons didn't keep one state as the atoms moved, and they don't show whether the crystal would distort. The same may have spoilt the numbers here. In a magnet with a gap, an imaginary mode of over half the spectrum's highest frequency may mean that the electrons' calculated state is itself unstable, or nearly so, to another order of charges or orbitals. Its size may then be far off, and it needn't show that the real crystal distorts.", "The remaining notes are on the crystal's structure and ground state.", "In its magnetic order, a distortion shifts atoms by up to 0.03 Å, which is averaged out in the structure that is given.", "Without a U, the gap in r²SCAN of a compound with moments on an open d shell can be several times too narrow."]}, "run_times": {"this_property": ["r²SCAN relaxation in a fixed cell, 6 runs (18 atoms, 112 k-points, spin-polarised): from 12 s (1 step) to 21 s (4 steps) on 16 vCPUs (AMD EPYC), summing to 98 s.", "r²SCAN finite-difference Γ-point phonons with their ground state, 3 runs (18 atoms, 64 k-points, spin-polarised): 11 to 17 min each on 16 vCPUs (AMD EPYC), summing to 40 min.", "Together these used 11 vCPU-hours."]}}